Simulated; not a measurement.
{"formula": "Fe8N", "space_group": "I4/mmm", "property": "Bader charges", "method": {"name": "r²SCAN, with Bader's analysis of the density", "program": "our DFT code", "known_error": "In our tests on over 100 crystals, our DFT code's and VASP's mean charges of an element differed by 0.01 e in the median, and by about 0.3 e at most, in perchlorates, where our DFT code's match a calculation with all the electrons."}, "notes": ["Sites are numbered by element in the order of the structure's list, and are given only where an element's atoms differ by 0.05 e or more.", "A Bader charge is not an oxidation state: in a salt it's usually smaller, and in an alloy it also counts how the atoms share the space.", "Our own script averages the atoms' charges, and gives any maximum of the density on a bond between two like atoms of a non-metal or metalloid to those atoms.", "Electrons between the atoms, as in an electride, count as an atom's unless the density has a maximum there.", "The remaining notes are on the crystal's structure and ground state.", "r²SCAN can give a metal moments that are too large, or that the real one lacks, and can choose the wrong order."], "structure": {"cell": {"a": 5.72, "c": 6.172}, "sites": [["Fe", "4d", 0, 0.5, 0.25], ["Fe", "4e", 0, 0, 0.2986], ["Fe", "8h", 0.2409, 0.2409, 0], ["N", "2a", 0, 0, 0]], "relaxed_in": "r²SCAN", "starting_structure": "a calculated one from the Materials Project"}, "values": {"mean_charges_e": {"Fe": 0.18, "N": -1.47}, "charges_of_unlike_sites_e": {"Fe1": 0.12, "Fe2": 0.15, "Fe3": 0.23}, "mean_basin_volumes_Å3": {"Fe": 11.6, "N": 8.3}}, "ground_state": {"method": "r²SCAN", "program": "our DFT code", "energy_above_hull_meV_per_atom": 0, "magnetic_order": "ferromagnetic"}, "run_times": {"this_property": ["Our DFT code, r²SCAN single point with Bader charges (9 atoms, 864 k-points, spin-polarised): 89 s on 4 vCPUs (AMD EPYC)."]}}